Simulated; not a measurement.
{"formula": "C11H10N2", "space_group": "P-1", "property": "orbital make-up of the electronic states", "method": {"name": "r²SCAN+rVV10, with Löwdin's projections of the states", "program": "our DFT code", "known_error": "In our tests on 61 crystals, our DFT code and VASP agreed within 0.05 eV on a centre and 1 point on a share nine times in ten, but another choice of orbitals often changes a share by 10 to 60% of itself, and typically moves a centre by 0.1 eV, or by 0.3 for an early metal's d and 0.7 for a metal's p."}, "notes": ["Our DFT code projects the states on free atoms' orbitals, made orthogonal by Löwdin's method, and our own script averages over energy, so counts and shares are approximate.", "A shell's centre is the mean energy of the middle 80% of its filled states, over all its element's atoms, and its marks are the means around their 10% and 90% points. Its count includes its share of the bonds, so a formally empty shell has one too.", "Energies are from the valence-band top, and states are counted down to −12 eV. A shell may have gaps between its marks, so its centre is a mean and needn't be a level. Weight in a distant band can pull a mark far out, and the centre too.", "The shares of the highest filled and the lowest empty state are means over any states that are degenerate with them. Those within 0.3 eV can differ, since a flatter band nearby can outweigh that state.", "The rest of the states lies in shells that aren't named, such as most elements' outer s, or in no orbital, as between the atoms.", "The remaining notes are on the crystal's structure and ground state.", "In a crystal of molecules, the gap in r²SCAN+rVV10 was typically 35 to 45% narrower than by G₀W₀ in our tests."], "caution": "Some of these results are doubtful; see the notes after them.", "values": {"filled_shells": {"C 2p": {"electrons_per_atom": 2.8, "centre_eV": -4.55, "lower_mark_eV": -8.9, "upper_mark_eV": -0.9}, "H 1s": {"electrons_per_atom": 0.7, "centre_eV": -5.51, "lower_mark_eV": -9.3, "upper_mark_eV": -3.0}, "N 2p": {"electrons_per_atom": 3.4, "centre_eV": -5.11, "lower_mark_eV": -10.7, "upper_mark_eV": -1.1}}, "shares_within_0.3_eV_of_the_valence_band_top_percent": {"C 2p": 83, "N 2p": 12, "H 1s": 4, "the rest": 1}, "shares_within_0.3_eV_of_the_conduction_band_bottom_percent": {"C 2p": 77, "N 2p": 15, "H 1s": 2, "the rest": 5}, "shares_of_the_highest_filled_state_percent": {"C 2p": 73, "N 2p": 24, "H 1s": 2, "the rest": 1}, "shares_of_the_lowest_empty_state_percent": {"C 2p": 78, "N 2p": 14, "H 1s": 3, "the rest": 6}}, "structure": {"cell": {"a": 7.427, "b": 7.751, "c": 8.715, "alpha": 98.84, "beta": 98.48, "gamma": 117.64}, "sites": [["C", "2i", 0.0055, 0.0802, 0.2771], ["C", "2i", 0.0298, 0.3736, 0.6518], ["C", "2i", 0.0376, 0.0929, 0.7405], ["C", "2i", 0.1889, 0.4345, 0.9076], ["C", "2i", 0.1903, 0.605, 0.872], ["C", "2i", 0.2771, 0.4328, 0.0582], ["C", "2i", 0.2803, 0.7817, 0.9933], ["C", "2i", 0.3675, 0.6099, 0.1791], ["C", "2i", 0.3674, 0.784, 0.1466], ["C", "2i", 0.4611, 0.6144, 0.3455], ["C", "2i", 0.4608, 0.9723, 0.279], ["H", "2i", 0.0264, 0.2288, 0.2924], ["H", "2i", 0.0542, 0.711, 0.4706], ["H", "2i", 0.2761, 0.2989, 0.0816], ["H", "2i", 0.2812, 0.9152, 0.9692], ["H", "2i", 0.3719, -0.0299, 0.6715], ["H", "2i", 0.3646, 0.6223, 0.4273], ["H", "2i", 0.3823, 0.2543, 0.6036], ["H", "2i", 0.3851, 0.9452, 0.3781], ["H", "2i", 0.4444, 0.0903, 0.2361], ["H", "2i", 0.4725, 0.4792, 0.3462], ["N", "2i", 0.0836, 0.2849, 0.7636], ["N", "2i", 0.0909, 0.5621, 0.7116]], "relaxed_in": "r²SCAN+rVV10", "starting_structure": "a measured one from the Crystallography Open Database"}, "ground_state": {"method": "r²SCAN+rVV10", "program": "our DFT code", "energy_above_hull_meV_per_atom": 260, "magnetic_order": "none"}, "notes_on_the_results": {"notes": ["What a shell has below the lowest energy that is counted, as in the 2s bands of N, O and F, is left out, so its count can be short. That limit may run through a band here, so the marks and centres of N 2p may depend on it.", "The remaining notes are on the crystal's structure and ground state.", "Its volume ends 6% smaller than in the measured structure from which it began. The calculation leaves out thermal and zero-point expansion."]}, "run_times": {"this_property": ["Our DFT code, r²SCAN+rVV10 single point with density of states (46 atoms, 48 k-points, 567-point k-mesh for the density of states): 2.2 min on 16 vCPUs (Intel Xeon)."]}}